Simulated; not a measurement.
{"formula": "HfNi3", "space_group": "R-3m", "property": "orbital make-up of the electronic states", "method": {"name": "r²SCAN, with Löwdin's projections of the states", "program": "our DFT code", "known_error": "In our tests on 61 crystals, our DFT code and VASP agreed within 0.05 eV on a centre and 1 point on a share nine times in ten, but another choice of orbitals often changes a share by 10 to 60% of itself, and typically moves a centre by 0.1 eV, or by 0.3 for an early metal's d and 0.7 for a metal's p."}, "notes": ["Our DFT code projects the states on free atoms' orbitals, made orthogonal by Löwdin's method, and our own script averages over energy, so counts and shares are approximate.", "A shell's centre is the mean energy of the middle 80% of its filled states, over all its element's atoms, and its marks are the means around their 10% and 90% points. Its count includes its share of the bonds, so a formally empty shell has one too.", "Energies are from the Fermi level, and states are counted down to −12 eV, or −17 for Hf 5d. A shell may have gaps between its marks, so its centre is a mean and needn't be a level. Weight in a distant band can pull a mark far out, and the centre too.", "Densities of states are of both spins, and are converged to about 5%, except beside narrow peaks and in dips. Those at the Fermi level are averaged over about 0.1 eV, so beside a steep edge they take in its tail.", "The rest of the states lies in shells that aren't named, such as most elements' outer s, or in no orbital, as between the atoms. Most metals' empty p shells aren't projected on, so their neighbours' counts and shares take in part of that weight.", "These states are calculated without spin–orbit coupling, which would split Hf 5d."], "structure": {"cell": {"a": 5.235, "c": 19.082}, "sites": [["Hf", "3a", 0, 0, 0], ["Hf", "6c", 0, 0, 0.2185], ["Ni", "9e", 0.5, 0, 0], ["Ni", "18h", 0.1551, 0.8449, 0.5567]], "relaxed_in": "r²SCAN", "starting_structure": "a calculated one from the Materials Project"}, "values": {"filled_shells": {"Hf 5d": {"electrons_per_atom": 3.2, "centre_eV": -3.33, "lower_mark_eV": -5.2, "upper_mark_eV": -1.3}, "Ni 3d": {"electrons_per_atom": 8.8, "centre_eV": -2.28, "lower_mark_eV": -3.9, "upper_mark_eV": -1.0}}, "states_at_the_fermi_level_per_eV_per_atom": 0.24, "mean_states_per_eV_per_atom_in_ranges_from_the_fermi_level": {"−1.5 to 0 eV": 1.17, "−0.3 to 0 eV": 0.095, "0 to 0.3 eV": 0.32, "0 to 1.5 eV": 0.65}, "shares_at_the_fermi_level_percent": {"Ni 3d": 65, "Hf 5d": 12, "the rest": 23}, "states_at_the_fermi_level_per_eV_per_atom_of_its_element": {"Hf 5d": 0.12, "Ni 3d": 0.21}}, "ground_state": {"method": "r²SCAN", "program": "our DFT code", "energy_above_hull_meV_per_atom": 0, "magnetic_order": "none"}, "notes_on_the_results": {"notes": ["Within 1.5 eV of the Fermi level the density of states, per eV and atom and averaged over about 0.1 eV, is highest (2.71) at −1.35 eV. Within 1.5 eV of the Fermi level it is lowest (0.067) at −0.20 eV."]}, "run_times": {"this_property": ["Our DFT code, r²SCAN single point with density of states (12 atoms, 8×8×8 k-mesh, 15×15×15 k-mesh for the density of states): 43 s on 16 vCPUs (AMD EPYC)."]}}